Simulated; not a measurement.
{"step": "SiH(CH3)3* → SiH(CH3)2* + CH3*", "face": "Ni(111)", "about": "Part of a network of reactions for the thermal atomic layer deposition of Ni on itself. The slab was cut from the crystal at rev-vdW-DF2's lattice (a = 3.497 Å), and is 6.1 Å thick, with its lowest 50% of atoms held. It's a magnet in rev-vdW-DF2, with up to 0.7 μB on an atom, and the learned potentials that proposed its structures take no spin. In rev-vdW-DF2's tests of this slab with Cl, CO and an adatom, a finer k-mesh than the energies' moved an energy of adsorption by up to 0.01 eV (0.8%), a wider cell (where the site was the same) by 0.007 eV (0.4%), and more held layers by 0.01 eV (0.6%), where the percentages are of those energies' mean size. r²SCAN+rVV10 makes the clean slab a stronger magnet than rev-vdW-DF2 does (0.81 μB an atom against 0.65), and can stand apart on it: counted from CH₄ and H₂, it puts a C atom 0.48 eV higher, against at most 0.13 on the pure metals without spin.", "method": "Plane-wave PAW DFT in our DFT code. rev-vdW-DF2 made the structures and vibrations, from starts that learned potentials proposed, and r²SCAN+rVV10, optB88-vdW and RPBE are single points on those structures. optB88-vdW is close kin to rev-vdW-DF2, so their agreement shows little, and RPBE has no dispersion, so it binds large fragments too weakly. A star marks what is adsorbed. Each fragment is alone in its cell on a clean face, where a film that grows is crowded and rough. Energies are electronic, with no zero-point energy unless they say so. The slab is Ni64, with its lowest 32 atoms held, in a cell of 0.85 nm² by 22.5 Å, with a dipole correction. Its k-mesh is 2×2 shifted for structures and 3×3 shifted for energies, which are extrapolated from a Gaussian smearing of 0.2 eV. Each energy had a search for lower electronic states. rev-vdW-DF2's also tested for a magnet, and the other methods have spin only where it found one. Wavenumbers are with the slab held still, so by the reduced mass the stretch of a bond to one of its atoms is too low, by up to about half where that atom is much the lighter. Reactants and products are each at their lowest found, and apart, from runs that aren't among those timed here. For a metal complex that any cycle doses, a whole silane, H2, O2, O3 and N2O, that is only among the forms in which it lands from the gas. Free molecules and solids were relaxed in rev-vdW-DF2 too, in cells and meshes of their own, and each method has one cutoff for them and the slab. Atoms count as bonded within 1.22 times the sum of their covalent radii plus 0.1 Å, and hollows of different stacking aren't told apart.", "search": "The learned potential PET-MAD began 18 scans and 40 guesses with the bonds half made, and refined the lowest, which it also tried at 24 other places. Another learned potential climbed from 32 copies of the lowest tops. DFT tried 3 of the lowest paths, and a lower one may exist. Moves between sites and conformers are taken to be faster than the step. One calculator jumped between all these structures, which is the likely cause of any warning on its trajectory's energy.", "known_errors": ["Against 15 barriers of small molecules on Ru, Rh, Ir and NiAl, derived from measurements (three are those of functionals that match molecular beams, one of them RPBE), the mean absolute error was 0.41 eV (46% of the mean size) in rev-vdW-DF2, 0.50 (55%) in r²SCAN+rVV10, 0.35 (39%) in optB88-vdW and 0.16 (18%) in RPBE. On average rev-vdW-DF2 put the 7 from the gas 0.56 eV (77%) too low, the 5 splittings on the surface 0.29 eV (31%) too low and the 3 recombinations 0.28 eV (22%) too high. In rev-vdW-DF2, 29 differences between them of over 0.2 eV (0.87 on average) were 58% off, and 86% had the right sign. So rev-vdW-DF2 missed our pass mark (0.2 eV and 25%, with differences under 50% off and 85% right in sign). RPBE met it. Trends between faces are barely tested. No measured case had a halogen, a precursor or a large ligand, or was on Mo or a silicide.", "A random 162 steps were searched again on PET-MAD alone, about three times as hard and from another seed. In rev-vdW-DF2 its top was over 0.1 eV lower (about 14% of a typical barrier) in 24, and that much higher in 11. Only 10 of the lower ones were converged saddles that lead to the products, and those were at most 0.5 eV lower.", "As a test of the program alone, VASP made r²SCAN+rVV10 single points on the same structures for 1099 steps of smaller fragments without spin. Its barriers differed from our DFT code's by a mean 0.004 eV (0.6% of their mean size), and by at most 0.03."], "outcome": "The top is a saddle that was converged on DFT's forces, with a negative curvature along its mode. DFT relaxations from its two sides gave the structures before and after it. Those could stop at 0.05 eV/Å, so either may be a shelf and no true minimum.", "top_above_the_reactants_eV": {"rev-vdW-DF2": 1.2, "r²SCAN+rVV10": 1.19, "optB88-vdW": 1.34, "RPBE": 1.84, "range": "0.65 eV, 47% of their mean size (0.15 eV without RPBE)"}, "top_above_the_free_molecule_eV": {"rev-vdW-DF2": 0.79, "r²SCAN+rVV10": 0.71, "optB88-vdW": 0.81, "RPBE": 2.11, "range": "1.40 eV, 127% of their mean size (0.10 eV without RPBE)", "signs": "agree"}, "reaction_energy_eV": {"rev-vdW-DF2": -1.08, "r²SCAN+rVV10": -1.22, "optB88-vdW": -0.81, "RPBE": -0.37, "range": "0.85 eV, 98% of their mean size (0.41 eV without RPBE)", "signs": "agree"}, "rates": {"about": "By transition-state theory, at kT/h over the highest in free energy of the top and the two sides, with no tunnelling, diffusion or count of equivalent paths. Where two fragments meet, a constant is per site, and is to be multiplied by both coverages. The adsorbate's atoms vibrate harmonically on a rigid slab, with imaginary modes and those under 50 cm⁻¹ raised to that, which understates the entropy of what is loosely bound.", "°C": [200, 300, 400], "forward": {"rev-vdW-DF2_zero_point_change_to_the_top_eV": -0.08, "rev-vdW-DF2_prefactor_over_the_top_at_300_°C_per_s": "1.6e+11", "log10_rate_constant_per_s": {"rev-vdW-DF2": [-0.8, 1.3, 2.8], "r²SCAN+rVV10": [-0.6, 1.4, 2.9], "optB88-vdW": [-2.2, 0.1, 1.7], "RPBE": [-7.5, -4.2, -2.0], "range": [6.9, 5.6, 4.9], "range_without_RPBE": [1.6, 1.3, 1.2]}}, "backward": {"rev-vdW-DF2_zero_point_change_to_the_top_eV": 0.02, "rev-vdW-DF2_prefactor_over_the_top_at_300_°C_per_s": "8.6e+12", "log10_rate_constant_per_s": {"rev-vdW-DF2": [-11.6, -7.3, -4.3], "r²SCAN+rVV10": [-12.9, -8.4, -5.3], "optB88-vdW": [-10.2, -6.2, -3.4], "RPBE": [-10.8, -6.6, -3.7], "range": [2.7, 2.2, 1.9], "range_without_RPBE": [2.7, 2.2, 1.9]}}, "from_the_gas": {"about": "Of an ideal gas that is trapped at every collision, and then either leaves or takes this step, on 15 sites a nm².", "collisions_per_site_and_s_at_10_Pa": [9400.0, 8500.0, 7900.0], "log10_chance_per_collision": {"rev-vdW-DF2": [-11.8, -10.4, -9.3], "r²SCAN+rVV10": [-10.9, -9.6, -8.7], "optB88-vdW": [-12.0, -10.5, -9.4], "RPBE": [-25.8, -22.0, -19.2], "range": [14.9, 12.4, 10.5], "range_without_RPBE": [1.1, 0.9, 0.7]}}}, "in_rev-vdW-DF2": {"apart": {"SiH(CH3)3*": "no bond to the slab", "CH3*": "C to 3 Ni", "SiH(CH3)2*": "Si to 2 Ni; H to 1 Ni"}, "along_the_path": {"before": {"eV_against_the_top_on_the_structures_mesh": -1.2, "parting_Si5–C7_Å": 1.88, "bonded": "no bond to the slab"}, "top": {"eV_against_the_top_on_the_structures_mesh": 0.0, "parting_Si5–C7_Å": 2.14, "bonded": "Si to 1 Ni; C to 1 Ni"}, "after": {"eV_against_the_top_on_the_structures_mesh": -2.23, "parting_Si5–C7_Å": 4.78, "bonded": "Si to 2 Ni; H to 1 Ni; C to 3 Ni"}}, "at_the_top": {"bonds_to_the_slab_Å": {"Si5–Ni(s)": [2.45], "C7–Ni(s)": [2.06]}, "own_bonds_Å": {"C1–Si5": 1.89, "Si5–H6": 1.51, "Si5–C7": 2.14, "C7–H8": 1.18, "Si5–C11": 1.89}, "bader_charge_e": -0.03, "bader_charges_e": {"C1": -0.72, "Si5": 2.42, "C7": -0.56, "C11": -0.72}, "work_function_eV": {"clean": 5.33, "with_it": 4.52}, "d_band_centre_of_the_bonded_atoms_when_clean_eV": -1.46, "moment_of_the_cell_μB": {"clean": 41.45, "with_it": 40.71}, "largest_move_of_a_slab_atom_Å": 0.41, "wavenumbers_cm-1": "248i 56 61 67 83 134 157 184 198 209 280 352 434 580 621 635 669 691 746 748 807 900 946 1184 1221 1231 1303 1338 1355 1366 1380 1384 1955 2032 2822 2824 2934 2935 2938 3003 3004 3006", "structure_Å": "C1 0.00 0.00 2.87; H2 -0.59 0.53 2.09; H3 -0.49 0.19 3.84; H4 1.00 0.45 2.89; Si5 0.10 -1.88 2.69; H6 0.67 -2.21 4.05; C7 1.89 -2.90 2.10; H8 2.70 -3.36 1.37; H9 1.64 -3.79 2.70; H10 2.53 -2.23 2.70; C11 -1.58 -2.73 2.86; H12 -2.33 -2.48 2.09; H13 -1.99 -2.40 3.83; H14 -1.47 -3.83 2.89; Ni(s) 0.88 -2.33 0.41"}}, "notes": ["SiH(CH3)3* is taken as it lands from the gas, with no full bond from its Si to the slab. A form with one may be much lower, and may be the one in which it lands on another face.", "In RPBE the reactant lies above the free molecule at this structure, so that method's rates here mean little."], "doubts": ["Some of these results are doubtful; see the notes after them."], "notes_on_the_results": {"doubts": ["On PET-MAD the molecule broke as it landed in 40 of 112 tries, so it probably also has a faster way to split than this one."]}, "run_times": ["a search for a fragment's poses with the learned potential PET-MAD (78 atoms): 753 s on 16 vCPUs (AMD EPYC).", "a search for a step's saddles with the learned potential PET-MAD (78 atoms): 2,845 s on 16 vCPUs (AMD EPYC).", "rev-vdW-DF2 search for a saddle and its ends in our DFT code, with the learned potential PET-MAD choosing the steps, 2 runs (78 atoms): 1,478 to 2,186 s each on 16 vCPUs (AMD EPYC).", "rev-vdW-DF2 relaxation of a slab in our DFT code (64 atoms): 78 s on 16 vCPUs (AMD EPYC).", "rev-vdW-DF2 single point on a slab in our DFT code, with a search for lower electronic states, 3 runs (64 to 78 atoms): 145 to 193 s each on 16 vCPUs (AMD EPYC, Intel Xeon).", "r²SCAN+rVV10 single point on a slab in our DFT code, with a search for lower electronic states, 2 runs (64 to 78 atoms): 550 to 1,827 s each on 16 vCPUs (Intel Xeon).", "optB88-vdW single point on a slab in our DFT code, with a search for lower electronic states, 2 runs (64 to 78 atoms): 158 to 448 s each on 16 vCPUs (AMD EPYC, Intel Xeon).", "RPBE single point on a slab in our DFT code, with a search for lower electronic states, 2 runs (64 to 78 atoms): 281 to 316 s each on 16 vCPUs (Intel Xeon).", "searches for saddles and their ends with a learned potential, and not DFT (78 atoms): 32 s on one shared H100.", "rev-vdW-DF2 force constants of an adsorbate by finite differences in our DFT code, 3 runs (78 atoms): 528 to 1,782 s each on 16 vCPUs (AMD EPYC, Intel Xeon)."]}